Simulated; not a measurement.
{"formula": "BiMoO4", "space_group": "Cmcm", "property": "lattice thermal conductivity", "of": {"temperature_K": 300}, "method": {"name": "harmonic phonons by finite displacements in r²SCAN+U", "program": "Our DFT code for the forces and phonopy 4.13 for the interpolation, with our own scripts for the force constants and sums", "known_error": "In our tests of r²SCAN, 11 of 136 crystals with a measured structure had an imaginary mode, and in 7 crystals whose lowest mode was at 20i to 73i cm⁻¹, VASP's lay within 9 cm⁻¹ of it."}, "notes": ["The electrons are smeared by 0.15 eV, which weakens any anomaly that comes from the Fermi surface.", "r²SCAN can invent an imaginary mode in a magnetic metal: in our test it gave a stable ferromagnet (hcp Co) a large one, in two programs.", "The k-points can move a metal's low modes far: in our tests a denser mesh raised one by half in one metal, and made a large imaginary one real in another.", "The spectrum is that of this magnetic state, and weak moments that the real metal lacks could hide an instability.", "Wavevectors q are in the reciprocal axes of the conventional cell.", "The vibrations are calculated without spin–orbit coupling, which can shift them with such heavy atoms.", "The remaining notes are on the crystal's structure and ground state.", "r²SCAN+U can choose the wrong magnetic order, or give one to a crystal that really has none.", "A U can give moments to a compound with one d electron that really has none, as it does the metal SrVO₃, and VO₂, whose ions really pair."], "caution": "Some of these results are doubtful; see the notes after them.", "structure": {"cell": {"a": 3.87, "b": 15.139, "c": 5.595}, "sites": [["Bi", "4c", 0, 0.3076, 0.25], ["Mo", "4c", 0, 0.0834, 0.25], ["O", "4a", 0, 0, 0], ["O", "4c", 0, 0.5907, 0.25], ["O", "8f", 0, 0.1877, 0.0149]], "relaxed_in": "r²SCAN+U (U = 2.7 eV on Mo)", "starting_structure": "a calculated one from the Alexandria database"}, "values": {"conductivity_W_per_m_K": null}, "ground_state": {"method": "r²SCAN+U", "program": "our DFT code", "energy_above_hull_meV_per_atom": 42, "magnetic_order": "ferromagnetic", "kind_of_order_is_decided_in_this_method": false}, "notes_on_the_results": {"notes": ["No conductivity was calculated, since the Boltzmann equation needs every phonon to be real.", "The imaginary modes weren't calculated again with more k-points, although too few can make one where the bands are steep.", "There are imaginary modes at 4 of the 6 wavevectors that were calculated. The lowest calculated mode is 1187i cm⁻¹ at q = (1/2, 1/2, 0). It has 90% of its kinetic energy on O. O moves furthest. So the crystal, as calculated, would distort at 0 K. But the noise in the force constants is put at 2.76 eV/Å², far above the usual. With a Hubbard U that can mean that the slightest shifts rearrange the electrons, so that the forces aren't proportional to them. The size of that frequency then means little.", "With a Hubbard U, so large an imaginary mode, beside unusually noisy force constants, probably means that the electrons' calculated state is itself unstable, or nearly so, to an order of charges or orbitals that its cell or symmetry leaves out. It then doesn't show that the real crystal distorts. So none of its frequencies counts as a value.", "The remaining notes are on the crystal's structure and ground state.", "The magnetic order is undecided, since the lowest states are too close to rank with confidence.", "The crystal comes out as a metal with its U, which suits insulators: a U favours moments, and an order of charges or orbitals that would open a gap can be missed."]}, "run_times": {"this_property": ["Our DFT code, r²SCAN+U single point, 57 runs (spin-polarised): from 17 s (12 atoms, 384 k-points) to 2.6 min (24 atoms, 192 k-points) on 16 vCPUs (AMD EPYC), summing to 98 min.", "phonopy, phonon spectrum and thermal properties from given force constants (12 atoms): 3 s on 4 vCPUs (Intel Xeon).", "phonopy, phonon density of states from given force constants (12 atoms): 2 s on 4 vCPUs (Intel Xeon).", "Together these used 26 vCPU-hours."]}}